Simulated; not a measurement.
{"formula": "BaAl2Se2S2", "space_group": "Cccm", "property": "lattice thermal conductivity", "of": {"temperature_K": 300}, "method": {"name": "the phonons' Boltzmann equation with three-phonon, four-phonon and isotope scattering, and wave-like tunnelling between branches, on forces from r²SCAN+rVV10", "program": "The DFT code, phono3py 4.13 and FourPhonon 1.3, with our own scripts for the force constants", "known_error": "In our test of r²SCAN near 300 K on 44 crystals that are bonded in three dimensions, it lay typically 13% above single crystals' measured values and 50% above polycrystals', and one in ten was off by a factor of 2."}, "notes": ["Se and S are ordered here on sites with like surroundings, over which a real sample may mix them at random. The conductivity is the ordered model's. Scattering by disorder is left out, so the disordered alloy's may be several times lower, above all where it mixes unlike masses.", "The conductivity is a mean over directions, for the perfect lattice as it is at 0 K, whether or not that survives to this temperature.", "The force constants were fitted to the forces in 100 randomly displaced supercells, with Born charges found by perturbation theory with r²SCAN.", "The strongest bonds set the cubic forces' share, which says little of a loosely held atom.", "The carriers' medians are weighted by the heat that each mode carries, and that of the free path needn't be the product of the other two. These medians follow whichever modes still carry the heat, so more scattering can raise them.", "The carriers' speed along a direction is only its part that way, and the figures that name no direction are of the mean.", "Branches are counted from the lowest at each wavevector.", "The phonons' mesh has 550 wavevectors, and a listed mode's share of the heat is that of all its equivalent wavevectors together. The modes nearest Γ also stand for the longer waves that the mesh misses, so their shares, and those of the lowest frequencies, depend on the mesh.", "Tunnelling between branches is in the conductivity, and is left out of the shares of the heat and of the medians.", "Wavevectors q are in the reciprocal axes of the conventional cell.", "The remaining notes are on the crystal's structure and ground state.", "The gap in r²SCAN+rVV10 is typically 20 to 30% too narrow, by our tests."], "structure": {"cell": {"a": 6.068, "b": 11.181, "c": 11.15}, "sites": [["Ba", "4a", 0, 0, 0.25], ["Al", "8l", 0.0075, 0.2589, 0], ["Se", "8k", 0.25, 0.25, 0.3374], ["S", "8l", 0.235, 0.0963, 0]], "relaxed_in": "r²SCAN+rVV10", "starting_structure": "a calculated one, made by putting other elements into a structure from the Materials Project or the Crystallography Open Database and relaxing it with the learned potential PET-OMat"}, "values": {"conductivity_W_per_m_K": 2.7, "conductivity_by_axis_W_per_m_K": {"a": 4.0, "b": 2.4, "c": 1.8}, "isotopically_pure_conductivity_W_per_m_K": 2.8, "conductivity_in_100_nm_grains_W_per_m_K": 1.9, "conductivity_by_axis_within_one_100_nm_grain_W_per_m_K": {"a": 2.9, "b": 1.7, "c": 1.1}, "frequency_below_which_heat_is_carried_in_100_nm_grains_cm-1": {"50%": 54, "90%": 170}, "percent_of_heat_by_the_lowest_three_branches_in_100_nm_grains": 44, "lattice_thermal_diffusivity_mm2_per_s": 2.0, "isochoric_heat_capacity_MJ_per_m3_K": 1.37, "heat_carriers": {"median_free_path_nm": 22, "median_speed_km_per_s": 2.0, "median_lifetime_ps": 12, "percent_of_heat_capacity_that_carries_half_the_heat": 1.5}, "heat_carriers_along_the_best_direction": {"median_speed_km_per_s": 1.6, "median_lifetime_ps": 8.5, "percent_of_heat_capacity_that_carries_half_the_heat": 1.7}, "heat_carriers_along_the_worst_direction": {"median_speed_km_per_s": 1.6, "median_lifetime_ps": 17, "percent_of_heat_capacity_that_carries_half_the_heat": 0.3}, "frequency_below_which_heat_is_carried_cm-1": {"50%": 42, "90%": 157}, "percent_of_heat_by_frequency_cm-1": {"0 to 50": 59, "50 to 100": 25, "100 to 150": 6, "150 to 200": 6, "200 to 250": 0, "250 to 300": 0, "300 to 350": 0, "over 350": 5}, "percent_of_heat_by_branch": {"1": 19, "2": 22, "3": 17, "4": 6, "5": 5, "6": 4, "7 to 42": 28}, "modes_that_carry_the_most_heat": [{"branch": 3, "at": "q = (1/11, 0, 0)", "equivalent_wavevectors": 2, "frequency_cm-1": 25, "speed_km_per_s": 4.7, "lifetime_ps": 81, "percent_of_heat": 4.2}, {"branch": 2, "at": "q = (1/11, 0, 1/5)", "equivalent_wavevectors": 4, "frequency_cm-1": 20, "speed_km_per_s": 2.4, "lifetime_ps": 85, "percent_of_heat": 2.4}, {"branch": 3, "at": "q = (0, 0, 1/5)", "equivalent_wavevectors": 2, "frequency_cm-1": 23, "speed_km_per_s": 3.7, "lifetime_ps": 55, "percent_of_heat": 2.3}, {"branch": 1, "at": "q = (1/11, 0, 0)", "equivalent_wavevectors": 2, "frequency_cm-1": 12, "speed_km_per_s": 2.4, "lifetime_ps": 160, "percent_of_heat": 2.1}, {"branch": 2, "at": "q = (1/11, 1/5, 0)", "equivalent_wavevectors": 4, "frequency_cm-1": 21, "speed_km_per_s": 2.5, "lifetime_ps": 72, "percent_of_heat": 2.1}, {"branch": 2, "at": "q = (0, 0, 1/5)", "equivalent_wavevectors": 2, "frequency_cm-1": 14, "speed_km_per_s": 2.3, "lifetime_ps": 130, "percent_of_heat": 2.0}, {"branch": 3, "at": "q = (1/11, 0, 1/5)", "equivalent_wavevectors": 4, "frequency_cm-1": 32, "speed_km_per_s": 3.7, "lifetime_ps": 30, "percent_of_heat": 2.0}, {"branch": 2, "at": "q = (1/11, 1/5, 1/5)", "equivalent_wavevectors": 8, "frequency_cm-1": 25, "speed_km_per_s": 2.4, "lifetime_ps": 36, "percent_of_heat": 1.8}], "heat_capacity_weighted_anharmonic_linewidth_percent_of_frequency": 1.7, "cubic_forces_at_classical_thermal_displacements_percent_of_harmonic": 17, "four_phonon_percent_of_heat_carrying_phonons_scattering": 7, "tunnelling_percent_of_conductivity": 4}, "ground_state": {"method": "r²SCAN+rVV10", "program": "dft", "energy_above_hull_meV_per_atom": 7, "magnetic_order": "none"}, "notes_on_the_results": {"notes": ["The conductivity would be 8% higher without four-phonon scattering, and unchanged in the relaxation-time approximation.", "Our own correction for the longest sound waves, which phono3py's mesh samples poorly, gives 12% of the conductivity.", "The grains' walls are taken to scatter every phonon. The conductivity in grains includes 0.10 W/(m K) of tunnelling, which was calculated again with the walls' scattering added to the modes' widths. The values by axis within one grain include tunnelling.", "Tunnelling isn't calculated again for the mean values without four-phonon scattering and with one isotope of each element, but is held at 0.10 W/(m K).", "By the fitted force constants, the lowest optical mode at Γ is 34 cm⁻¹, with 76% of its kinetic energy on Ba and 20% on Se; and the lowest mode of the waves that double the cell, at q = (0, 0, 1/2), is 31 cm⁻¹, moving the atoms mostly along a, with 62% of its kinetic energy on Ba and 22% on Se. Under 40 cm⁻¹ the fit can be off by tens of cm⁻¹, and can hide a weak instability. A mode can be low because its atoms are heavy, so these shares needn't show which atom is held most loosely.", "A separate calculation of its harmonic spectrum, by frozen waves, found no imaginary mode at its own wavevectors."]}, "run_times": {"this_property": ["Drawing of randomly displaced supercells: 2 s on 4 vCPUs (AMD EPYC).", "r²SCAN+rVV10 single point, 104 runs: from 7 s (42 atoms, 6 k-points) to 26 s (70 atoms, 2×2×2 k-mesh) on 16 vCPUs, summing to 27 min.", "r²SCAN DFPT permittivity and Born charges with their ground state (14 atoms, 24 k-points, further k-points of its own for the field's response): 73 s on 4 vCPUs (Intel Xeon Platinum 8375C).", "phono3py and FourPhonon, phonon Boltzmann transport with three-phonon scattering and randomly sampled four-phonon processes, after a fit of force constants to given forces (14 atoms, 550 three-phonon q-points): 4.4 min on 16 vCPUs (AMD EPYC).", "Together these used 8.4 vCPU-hours."]}}